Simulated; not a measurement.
{"series": "Core levels of the products of the adsorption of the hydrogen halides on amorphous HfO₂ with 6.7 F per nm²", "what_changes": "the halogen", "about": "These values are gathered from the members' own records, and the series may have further members that aren't given here. A pair of members is compared in the methods that have both. The methods disagree on it if two put it in opposite orders, each by more than any stated margin, and it's otherwise too close to tell if one is within that margin. Signs are counted likewise. A percentage is null where the mean size is within the margin. Agreement between methods doesn't show that they're right.", "quantities": [{"quantity": "shift of the named atom's line from the free molecule's, in eV", "methods_and_checks": ["Plane-wave PAW DFT in VASP 6.6.1, as the difference of total energies with and without a core hole, corrected on a surface for the hole's periodic images. Each functional takes the same structure, which r²SCAN+rVV10 in our DFT code relaxed, mostly from a learned potential's proposal. Each element's binding energies are tied to one measured line, so the functionals' agreement on their size shows little, and it's their changes between members that test them. The runs have a frozen core, and on our test molecules r²SCAN's 2p shifts of Al, Si, P and S were on average 6 to 7% larger than all-electron PySCF's, by up to 0.6 eV, and some metals' were off by as large a share or more. A small shift whose initial- and final-state parts nearly cancel can be off by a larger one. A member with unlike atoms of an element gives the sort that its note names. Unless the quantity names an element, that atom can be of another element from one member to the next, as the one that binds comes first. Outside metals each face has its own zero, its vacuum level, so a change of binding energy between faces includes that of their potentials, and spectra wouldn't show it as it stands. Members can differ in their site and coverage, and their own records have the known errors."], "members": [{"member": "HF", "note": "1s of F, bonded to Hf of the surface; counted from free HF's F bonded to H; its sort is unchecked against measurements", "r²SCAN": -4.91, "HSE06": -4.97, "PBEsol": -4.88}, {"member": "HCl", "note": "2p3/2 of Cl, bonded to Hf of the surface; counted from free HCl's Cl bonded to H; its sort is unchecked against measurements", "r²SCAN": -4.04, "HSE06": -4.03, "PBEsol": -4.0}, {"member": "HBr", "note": "3d5/2 of Br, bonded to Hf of the surface; counted from free HBr's Br bonded to H; its sort is unchecked against measurements", "r²SCAN": -3.75, "HSE06": -3.74, "PBEsol": -3.72}], "agreement": {"margin": 0.1, "all methods": {"on_each_member's_sign": {"agree": 3, "disagree": 0}, "on_each_pair's_order": {"agree": 3, "disagree": 0}}, "HSE06 against r²SCAN": {"on_each_member's_sign": {"agree": 3, "disagree": 0}, "on_each_pair's_order": {"agree": 3, "disagree": 0}, "mean_difference": -0.0133, "mean_absolute_difference_as_percent_of_the_mean_size": 0.6, "mean_absolute_difference_in_changes_between_members_as_percent_of_their_mean_size": 6.0}, "PBEsol against r²SCAN": {"on_each_member's_sign": {"agree": 3, "disagree": 0}, "on_each_pair's_order": {"agree": 3, "disagree": 0}, "mean_difference": 0.0333, "mean_absolute_difference_as_percent_of_the_mean_size": 0.8, "mean_absolute_difference_in_changes_between_members_as_percent_of_their_mean_size": 0.9}}}, {"quantity": "shift from the substrate's own line, of a surface atom that the species has changed, in eV", "methods_and_checks": ["Plane-wave PAW DFT in VASP 6.6.1, as the difference of total energies with and without a core hole, corrected on a surface for the hole's periodic images. Each functional takes the same structure, which r²SCAN+rVV10 in our DFT code relaxed, mostly from a learned potential's proposal. Each element's binding energies are tied to one measured line, so the functionals' agreement on their size shows little, and it's their changes between members that test them. The runs have a frozen core, and on our test molecules r²SCAN's 2p shifts of Al, Si, P and S were on average 6 to 7% larger than all-electron PySCF's, by up to 0.6 eV, and some metals' were off by as large a share or more. A small shift whose initial- and final-state parts nearly cancel can be off by a larger one. A member with unlike atoms of an element gives the sort that its note names. Unless the quantity names an element, that atom can be of another element from one member to the next, as the one that binds comes first. Outside metals each face has its own zero, its vacuum level, so a change of binding energy between faces includes that of their potentials, and spectra wouldn't show it as it stands. Members can differ in their site and coverage, and their own records have the known errors."], "members": [{"member": "HF", "note": "4f7/2 of surface Hf bonded to 5 O and F, and to F of the species; its sort is unchecked against measurements", "r²SCAN": 0.51, "HSE06": 0.52, "PBEsol": 0.47}, {"member": "HCl", "note": "4f7/2 of surface Hf bonded to 5 O and F, and to Cl of the species; its sort is unchecked against measurements", "r²SCAN": 0.51, "HSE06": 0.53, "PBEsol": 0.46}, {"member": "HBr", "note": "4f7/2 of surface Hf bonded to 5 O and F, and to Br of the species; its sort is unchecked against measurements", "r²SCAN": 0.5, "HSE06": 0.51, "PBEsol": 0.45}], "agreement": {"margin": 0.1, "all methods": {"on_each_member's_sign": {"agree": 3, "disagree": 0}, "on_each_pair's_order": {"agree": 0, "disagree": 0, "too_close_to_tell": 3}}, "HSE06 against r²SCAN": {"on_each_member's_sign": {"agree": 3, "disagree": 0}, "on_each_pair's_order": {"agree": 0, "disagree": 0, "too_close_to_tell": 3}, "mean_difference": 0.0133, "mean_absolute_difference_as_percent_of_the_mean_size": 2.6, "mean_absolute_difference_in_changes_between_members_as_percent_of_their_mean_size": null}, "PBEsol against r²SCAN": {"on_each_member's_sign": {"agree": 3, "disagree": 0}, "on_each_pair's_order": {"agree": 0, "disagree": 0, "too_close_to_tell": 3}, "mean_difference": -0.0467, "mean_absolute_difference_as_percent_of_the_mean_size": 9.2, "mean_absolute_difference_in_changes_between_members_as_percent_of_their_mean_size": null}}}]}